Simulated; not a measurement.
{"material": "amorphous Al₀.₉Ba₀.₁O₁.₄₅ on monolayer MoSe₂", "family": "amorphous insulators on monolayer channels", "design": {"channel": "MoSe2", "host": "Al", "guest": "Ba", "share": 0.1, "nitrogen": 0}, "what": "one cell of amorphous Al₀.₉Ba₀.₁O₁.₄₅", "formula": "Al44Ba5O71", "method": "Quenched from the melt with the learned potential PET-MAD, which also gave the vibrations, and relaxed with its cell in r²SCAN (our DFT code). The gap with vibrations is from one snapshot, so its difference from the gap at rest is noisy. A gap is at Γ. It passes over one filled level for every 20 anions, and up to as many empty ones that are spread over fewer than ten atoms. Our DFT code is version 0.2.0, and VASP is version 6.6.1, in our patched build r10. PET-MAD gives forces in two ways, as the gradient of its energy and by a quicker direct prediction, which needn't agree with it. This cell was quenched with the gradient, and the glasses in the method's own check against measurements with the direct forces. The optical permittivity is from r²SCAN in VASP.", "check_against_measurements": {"summary": "This method failed its check, against 20 barriers for holes by photoemission on MoS₂ and WS₂ of one or more layers. A change of insulator was 1.31 eV off (root mean square), where 0.5 was allowed and predicting no change gives 1.28. The values were 1.0 eV off, and the worst, one each of TiO₂ and ZnO, 2.5 eV. Three changes of channel on silica were 0.95 eV off, against 0.57. Six conduction edges by internal photoemission were from 0.4 eV too low to 1.4 eV too high. These figures are from before hydrogen was tethered to the anions in the melt. The channel's gap, which the barrier for electrons subtracts, is unchecked, as are the density, the permittivity and the bonds.", "properties": {}}, "caveats": ["By our own rule, a cell is partly crystallised if its cations' strongest Bragg peak is over half a perfect crystal's. Glassy ones have 0.15 to 0.4 of it, and some lie between.", "The hybrid's gaps of these glasses can miss those of real films by about 2 eV either way. Silica's is 9.9 eV against a measured 8.9 (Afanas'ev and Stesmans, 2000)."], "quench_ps": 14.7, "partly_crystallised": false, "density_g_cm3": 2.913, "optical_permittivity_zz": 2.505, "gap_ev": {"r2scan": 4.145, "hse06": 5.2, "dielectric_dependent_pbe0": 7.394, "dielectric_dependent_pbe0_with_vibrations": 7.203}, "cations": {"Al": {"anions_around": 4.136, "median_bond_angstrom": 1.774}, "Ba": {"anions_around": 5.8, "median_bond_angstrom": 2.769}}, "largest_force_left_ev_angstrom": 0.049, "structure_from_learned_potential": {"lattice_angstrom": [[11.977, 0.0, 0.0], [0.0, 11.977, 0.0], [0.0, 0.0, 11.977]], "sites_fractional": [["Ba", 0.1121, 0.6167, 0.3867], ["Al", 0.8817, 0.2229, 0.8496], ["Al", 0.1717, 0.9234, 0.1518], ["Al", 0.9115, 0.8644, 0.3911], ["Al", 0.5351, 0.3657, 0.6291], ["O", 0.6383, 0.4522, 0.708], ["O", 0.7795, 0.3244, 0.1142], ["O", 0.8155, 0.0967, 0.8421], ["O", 0.2916, 0.2338, 0.4401], ["Al", 0.3824, 0.9922, 0.1703], ["O", 0.9093, 0.8273, 0.1075], ["Al", 0.855, 0.1977, 0.1202], ["O", 0.5404, 0.3067, 0.88], ["O", 0.8264, 0.0543, 0.0847], ["Al", 0.7785, 0.2652, 0.5275], ["Al", 0.6622, 0.6038, 0.7079], ["O", 0.7354, 0.8864, 0.9245], ["Al", 0.2353, 0.6751, 0.1229], ["O", 0.0675, 0.2067, 0.3996], ["Al", 0.3954, 0.6614, 0.929], ["O", 0.6235, 0.099, 0.9538], ["O", 0.9249, 0.5137, 0.0161], ["O", 0.4597, 0.2372, 0.6252], ["O", 0.8061, 0.2829, 0.6725], ["O", 0.2699, 0.9953, 0.0715], ["O", 0.4654, 0.7721, 0.8691], ["Al", 0.2015, 0.5756, 0.7505], ["O", 0.6744, 0.6652, 0.8471], ["Al", 0.787, 0.0967, 0.3415], ["O", 0.2683, 0.6701, 0.2625], ["O", 0.4884, 0.9288, 0.1018], ["O", 0.3406, 0.837, 0.6742], ["Al", 0.775, 0.4067, 0.7443], ["O", 0.0246, 0.8133, 0.3131], ["O", 0.818, 0.7573, 0.4173], ["O", 0.286, 0.056, 0.5959], ["O", 0.8827, 0.1869, 0.264], ["O", 0.1383, 0.7878, 0.1073], ["Al", 0.4214, 0.5493, 0.625], ["Al", 0.4916, 0.7869, 0.1144], ["O", 0.3681, 0.7522, 0.4572], ["O", 0.3135, 0.0212, 0.8257], ["Al", 0.3506, 0.2371, 0.3057], ["Al", 0.2102, 0.4736, 0.9471], ["Al", 0.9685, 0.4329, 0.5195], ["Ba", 0.6217, 0.67, 0.382], ["Al", 0.0362, 0.8392, 0.6184], ["Al", 0.8381, 0.6945, 0.5446], ["Al", 0.817, 0.4225, 0.0069], ["O", 0.416, 0.1107, 0.2506], ["O", 0.4901, 0.5458, 0.9272], ["O", 0.1815, 0.4355, 0.7982], ["O", 0.071, 0.6315, 0.7597], ["Al", 0.0364, 0.486, 0.1161], ["O", 0.4252, 0.438, 0.721], ["O", 0.6661, 0.1189, 0.2691], ["Al", 0.6531, 0.3911, 0.157], ["Al", 0.9136, 0.9622, 0.1657], ["O", 0.774, 0.1303, 0.4811], ["O", 0.2845, 0.607, 0.629], ["O", 0.2851, 0.2936, 0.1934], ["O", 0.9283, 0.5731, 0.5313], ["Al", 0.1028, 0.3389, 0.7222], ["Al", 0.0719, 0.2545, 0.9587], ["O", 0.5997, 0.7274, 0.0351], ["Al", 0.3253, 0.1945, 0.5883], ["Al", 0.958, 0.5818, 0.6848], ["O", 0.5623, 0.2764, 0.1235], ["O", 0.6839, 0.4919, 0.0453], ["O", 0.7058, 0.6553, 0.5809], ["O", 0.3332, 0.3891, 0.963], ["Ba", 0.9047, 0.735, 0.9112], ["O", 0.6437, 0.3301, 0.5167], ["Al", 0.2807, 0.7497, 0.5708], ["O", 0.9233, 0.7424, 0.6564], ["Al", 0.4724, 0.7945, 0.7235], ["Al", 0.0089, 0.7516, 0.1816], ["O", 0.0549, 0.0016, 0.1791], ["Ba", 0.6234, 0.0875, 0.7227], ["Ba", 0.1424, 0.004, 0.4229], ["O", 0.2775, 0.6016, 0.8724], ["O", 0.8818, 0.3414, 0.4467], ["Al", 0.3528, 0.7743, 0.3153], ["O", 0.851, 0.9674, 0.3039], ["Al", 0.5632, 0.3874, 0.4067], ["Al", 0.6193, 0.5988, 0.9704], ["O", 0.9998, 0.4266, 0.6629], ["Al", 0.2544, 0.9639, 0.708], ["O", 0.9688, 0.9175, 0.5133], ["Al", 0.4469, 0.4144, 0.8675], ["O", 0.1001, 0.419, 0.4604], ["O", 0.9372, 0.2219, 0.9998], ["O", 0.1917, 0.2727, 0.6215], ["O", 0.3992, 0.1686, 0.0121], ["Al", 0.9711, 0.2899, 0.3243], ["O", 0.2887, 0.9056, 0.2592], ["O", 0.4862, 0.7618, 0.2574], ["Al", 0.2961, 0.0769, 0.9526], ["O", 0.0146, 0.6108, 0.1981], ["O", 0.8061, 0.3516, 0.8772], ["O", 0.1967, 0.1854, 0.9765], ["O", 0.1753, 0.5583, 0.0639], ["Al", 0.1581, 0.2887, 0.4746], ["O", 0.367, 0.7118, 0.0626], ["O", 0.6282, 0.4507, 0.2897], ["Al", 0.2962, 0.2749, 0.0519], ["O", 0.0055, 0.3832, 0.2208], ["O", 0.4875, 0.2836, 0.3388], ["Al", 0.5472, 0.1838, 0.242], ["O", 0.591, 0.8751, 0.7442], ["O", 0.0273, 0.2518, 0.8143], ["O", 0.1109, 0.3813, 0.0118], ["Al", 0.6189, 0.8099, 0.8827], ["O", 0.826, 0.5455, 0.7423], ["Al", 0.7503, 0.0274, 0.9569], ["Al", 0.5396, 0.2095, 0.987], ["O", 0.1162, 0.9187, 0.7091], ["O", 0.5094, 0.6563, 0.6739], ["O", 0.1433, 0.7724, 0.5396], ["O", 0.4863, 0.4698, 0.5135]]}, "structure_after_r2scan": {"lattice_angstrom": [[12.038, 0.01, 0.099], [0.01, 11.978, -0.1], [0.099, -0.1, 11.898]], "sites_fractional": [["Ba", 0.1111, 0.6151, 0.3855], ["Al", 0.8843, 0.2222, 0.8506], ["Al", 0.1712, 0.9239, 0.1514], ["Al", 0.9124, 0.8665, 0.3935], ["Al", 0.5335, 0.3647, 0.6294], ["O", 0.6376, 0.4517, 0.7081], ["O", 0.7789, 0.3251, 0.1153], ["O", 0.8189, 0.096, 0.8412], ["O", 0.2923, 0.2316, 0.4392], ["Al", 0.3816, 0.9907, 0.1704], ["O", 0.9095, 0.8262, 0.1097], ["Al", 0.8534, 0.1978, 0.1207], ["O", 0.541, 0.308, 0.8785], ["O", 0.826, 0.0538, 0.0837], ["Al", 0.7778, 0.2676, 0.5259], ["Al", 0.6598, 0.6024, 0.7058], ["O", 0.7342, 0.8862, 0.9229], ["Al", 0.2363, 0.6764, 0.1225], ["O", 0.069, 0.2068, 0.3974], ["Al", 0.3955, 0.6626, 0.9273], ["O", 0.6248, 0.0997, 0.9504], ["O", 0.9255, 0.5124, 0.0176], ["O", 0.4591, 0.2363, 0.624], ["O", 0.8035, 0.2833, 0.6708], ["O", 0.271, 0.9954, 0.0723], ["O", 0.4653, 0.7738, 0.8689], ["Al", 0.1996, 0.5765, 0.7526], ["O", 0.6718, 0.6652, 0.8447], ["Al", 0.7866, 0.0972, 0.3413], ["O", 0.2675, 0.6709, 0.2623], ["O", 0.4888, 0.9281, 0.1014], ["O", 0.3396, 0.8367, 0.6755], ["Al", 0.7731, 0.4062, 0.7463], ["O", 0.0272, 0.8169, 0.3145], ["O", 0.8206, 0.7587, 0.4199], ["O", 0.2855, 0.0548, 0.5938], ["O", 0.8825, 0.1873, 0.2641], ["O", 0.1392, 0.7875, 0.107], ["Al", 0.4201, 0.5488, 0.626], ["Al", 0.4922, 0.7868, 0.1151], ["O", 0.366, 0.7523, 0.4581], ["O", 0.3122, 0.0213, 0.8254], ["Al", 0.3525, 0.238, 0.3042], ["Al", 0.2101, 0.4737, 0.9477], ["Al", 0.9705, 0.4321, 0.5203], ["Ba", 0.6252, 0.6715, 0.3801], ["Al", 0.0345, 0.84, 0.6214], ["Al", 0.8394, 0.6939, 0.5461], ["Al", 0.8178, 0.4221, 0.0083], ["O", 0.4169, 0.1109, 0.248], ["O", 0.4893, 0.5468, 0.9272], ["O", 0.1809, 0.4366, 0.7988], ["O", 0.0687, 0.6308, 0.7629], ["Al", 0.0356, 0.4866, 0.1172], ["O", 0.4246, 0.4387, 0.7221], ["O", 0.6665, 0.1185, 0.2702], ["Al", 0.6512, 0.3912, 0.155], ["Al", 0.9132, 0.9631, 0.1645], ["O", 0.7735, 0.1305, 0.4825], ["O", 0.2837, 0.6065, 0.6303], ["O", 0.2864, 0.2958, 0.1947], ["O", 0.9297, 0.5724, 0.5327], ["Al", 0.1027, 0.3396, 0.7227], ["Al", 0.0726, 0.2539, 0.96], ["O", 0.6002, 0.7271, 0.0349], ["Al", 0.3259, 0.1932, 0.5872], ["Al", 0.9573, 0.5811, 0.687], ["O", 0.5635, 0.2745, 0.1216], ["O", 0.6835, 0.4914, 0.043], ["O", 0.7072, 0.6523, 0.5795], ["O", 0.3323, 0.3898, 0.9627], ["Ba", 0.8988, 0.7294, 0.9135], ["O", 0.6434, 0.3307, 0.5141], ["Al", 0.2784, 0.7485, 0.5727], ["O", 0.9224, 0.7426, 0.6594], ["Al", 0.4717, 0.7959, 0.7228], ["Al", 0.0096, 0.753, 0.1825], ["O", 0.0536, 0.0022, 0.1753], ["Ba", 0.6382, 0.083, 0.7115], ["Ba", 0.1416, 0.0051, 0.4271], ["O", 0.2771, 0.6031, 0.8731], ["O", 0.8837, 0.3413, 0.4468], ["Al", 0.3518, 0.7743, 0.3164], ["O", 0.8523, 0.9681, 0.3055], ["Al", 0.5629, 0.388, 0.406], ["Al", 0.6186, 0.598, 0.9689], ["O", 0.0006, 0.4261, 0.664], ["Al", 0.254, 0.9647, 0.7074], ["O", 0.9681, 0.9185, 0.5174], ["Al", 0.4472, 0.4146, 0.8678], ["O", 0.1027, 0.4187, 0.4611], ["O", 0.9378, 0.2218, 0.0009], ["O", 0.1914, 0.2714, 0.621], ["O", 0.3988, 0.1709, 0.009], ["Al", 0.9729, 0.289, 0.3234], ["O", 0.2876, 0.9052, 0.2594], ["O", 0.4853, 0.7622, 0.2583], ["Al", 0.2963, 0.0774, 0.9538], ["O", 0.011, 0.6125, 0.1999], ["O", 0.8075, 0.3504, 0.8777], ["O", 0.1965, 0.1852, 0.9789], ["O", 0.1748, 0.559, 0.066], ["Al", 0.1595, 0.2881, 0.4735], ["O", 0.3678, 0.7129, 0.0629], ["O", 0.6268, 0.4519, 0.289], ["Al", 0.2951, 0.2767, 0.0518], ["O", 0.0062, 0.3845, 0.2222], ["O", 0.4883, 0.2835, 0.3377], ["Al", 0.5485, 0.1822, 0.2399], ["O", 0.5917, 0.8741, 0.7412], ["O", 0.029, 0.2514, 0.8149], ["O", 0.1116, 0.3813, 0.013], ["Al", 0.618, 0.8103, 0.881], ["O", 0.8255, 0.5441, 0.7446], ["Al", 0.7501, 0.0275, 0.9549], ["Al", 0.5392, 0.2096, 0.983], ["O", 0.116, 0.9214, 0.7092], ["O", 0.5084, 0.6559, 0.6732], ["O", 0.1414, 0.7695, 0.5423], ["O", 0.4847, 0.4681, 0.5139]]}, "run_times": ["r²SCAN and HSE06 on the channel in our DFT code, 2 runs (3 to 12 atoms): 10 to 58 s each on 16 vCPUs (AMD EPYC).", "melt and quench of the film with PET-MAD, 16 runs (154 atoms): 941 to 3,355 s each on 4 vCPUs (AMD EPYC, Intel Xeon).", "relaxation of the sheet on the film with PET-MAD and D3, 16 runs (190 atoms): 416 to 954 s each on 4 vCPUs (AMD EPYC, Intel Xeon).", "r²SCAN+rVV10 relaxation of the stack in our DFT code, 16 runs (190 atoms): 68 to 245 s each on 16 vCPUs (AMD EPYC, Intel Xeon).", "melt, quench and vibrations of the glass with PET-MAD, on its energy's gradient, 6 runs (120 atoms): 2,258 to 3,999 s each on 4 vCPUs (AMD EPYC, Intel Xeon).", "r²SCAN relaxation of the glass in our DFT code, 6 runs (120 atoms): 71 to 182 s each on 16 vCPUs (AMD EPYC, Intel Xeon).", "levels of the glass in our DFT code, once with HSE06 and twice with dielectric-dependent PBE0, 6 runs (120 atoms): 143 to 210 s each on 16 vCPUs (AMD EPYC)."]}